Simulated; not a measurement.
{"formula": "Tl3Bi2UTe6", "space_group": "C2/m", "property": "altermagnetism and spin splitting", "method": {"name": "r²SCAN+rVV10", "program": "dft", "known_error": "Its classing of a given order agreed with a second analysis for all 137 antiferromagnets in our tests, so it is as sure as the calculated order and structure."}, "notes": ["The values leave out spin–orbit coupling.", "The remaining notes are on the crystal's structure and ground state.", "A partly filled 5f shell has several states in r²SCAN, and a calculation can end in one that is up to 0.1 eV per atom above the lowest, with another gap and another ranking of the magnetic orders.", "The moments on uranium are the spins alone, without the orbital moment, which opposes the spin and is usually as large or larger. The real moments on uranium, and their order, may be quite different, or they may vanish.", "The ground state's band edges weren't searched for again with spin–orbit coupling, so its gap with that may be too wide. The ground state's two gaps alone don't show whether spin–orbit coupling has inverted the bands.", "Without spin–orbit coupling, the gap in r²SCAN+rVV10 of a compound of Pb, Bi or Po can be far wider than the real one, as it is in PbTe and Bi₂Te₃.", "With spin–orbit coupling a gap in r²SCAN+rVV10 is usually too narrow, unless the bands are inverted, so it needn't be nearer the real one than the gap without.", "r²SCAN+rVV10 can choose the wrong magnetic order, or give one to a crystal that really has none."], "values": {"is_altermagnet": false, "largest_spin_moment_within_a_sphere_μB": 2.79}, "structure": {"cell": {"a": 7.862, "b": 13.607, "c": 8.345, "beta": 108.28}, "sites": [["Tl", "2a", 0, 0, 0], ["Tl", "4g", 0, 0.3346, 0], ["Bi", "4h", 0, 0.1665, 0.5], ["U", "2d", 0, 0.5, 0.5], ["Te", "4i", 0.2387, 0, 0.722], ["Te", "8j", 0.2423, 0.3325, 0.7242]], "relaxed_in": "r²SCAN+rVV10", "starting_structure": "a calculated one from the Alexandria database"}, "ground_state": {"method": "r²SCAN+rVV10", "program": "dft", "energy_above_hull_meV_per_atom": 11, "magnetic_order": "antiferromagnetic"}, "notes_on_the_results": {"notes": ["In the calculated order, spins are opposed in 2/3 of the U–U pairs at 7.86 Å and in none at 8.34 Å. The real crystal's pattern can be another.", "It isn't an altermagnet, since a translation takes one spin's atoms to the other's, which makes the two spins' bands the same at every k-point. None of the orders that were searched is one."]}}